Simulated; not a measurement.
{"material": "Hf0.5Zr0.5O2 with N on 9.38% of the anion sites and compensating vacancies on 4.69% of the O sites, stress-free", "series": ["Hf0.5Zr0.5O2 with 2n N on anion sites and n anion vacancies, in a cell of 32 formula units, stress-free: the number n changes", "Fluorite oxides with 6 N on anion sites and 3 anion vacancies, in a cell of 32 formula units, stress-free: the host changes"], "method": "Plane-wave PAW DFT in our DFT code, with static nuclei, in a neutral periodic cell of 32 formula units, Hf16Zr16O55N6. Structures were searched with the learned potential PET-MAD, which also proposed the steps, and relaxed on r²SCAN+rVV10's forces at the k-point (¼, ¼, ¼). Values in r²SCAN, PBEsol and LDA are each relaxed again in that functional, on its own lattice, and HSE06's are single points on the r²SCAN+rVV10 structures. Energies, gaps and charges are taken on four k-points that include Γ, after a search for lower electronic states, which also tries spin in the main method, and in the others if the gap is narrow. A gap is between the last filled and the first empty level there, a defect's included. The smooth cutoff is centred at 570 eV, or 510 eV in HSE06. The cell's edges are free and its angles held. The polar phase's long axis is a, its polar and spacer layers alternate along b, and its polar axis is c. Space groups are those of the pure oxides. The starting state was tested for a plateau by relaxing its atoms further, towards 0.001 eV/Å, and then its cell if they moved, and any fall of over 0.5 meV per formula unit was kept. The reversed states and any minimum on a route weren't tested so. The cations are in one fixed quasi-random arrangement. Coordinations are Hoppe's effective ones, with their weighted bond lengths. The dopants' and vacancies' sites aren't searched again in the reversed state, so it can differ in energy. Uniform reversal is a climbing elastic band on which the rows of anions along c are held in step, as is the ions' net shift along a and b. The atoms are otherwise free. A barrier is its top over the starting state. That top wasn't tested for a second unstable direction, so a lower way may lie beside it. The polarisation is half the charge that a reversal moves along c, by Berry phases. Those phases, and the images' and the reversed state's energies, are at (¼, ¼, ¼). The steepest slope is the field along c at which the band's own path would run downhill throughout. Nothing is relaxed in a field, so it only estimates the intrinsic coercive field. Real films switch by nuclei and moving walls, at lower fields.", "known_errors": ["The checks against measurements give mean differences, for r²SCAN+rVV10 unless another method is named. Our marks were set beforehand. A value's is in brackets, and changes between compositions or stresses have to be within 50% of their size, with 80% going the right way.", "The polarisation by the tetragonal route, against spontaneous ones inferred from Y-doped HfO2 films: 12% off on 3 values (mark 20%). This met our marks.", "That polarisation, against √3 times the remanent one of (111) HfO2 films with Ce, Y or Zr: 2.1 times as large on 5 values (mark 20%); the changes are 46% off; 2 of 2 go the right way. This missed our marks. A remanent value counts only the part of a film that is polar and switches.", "The steepest slope of a uniform reversal's energy against its polarisation, on the route where it's least, against the coercive fields along c of (111) HfO2 films with Ce, Y or Zr: 7.7 times as large on 5 values (mark 50%). This missed our marks. Films switch by nuclei and moving walls.", "Barriers have no measured values. Other dopants weren't checked, nor the effects of vacancies or strain.", "VASP's r²SCAN+rVV10 differs by 4% on 22 barriers (of 74 meV per formula unit on average).", "In undoped crystals, on 24 barriers (of 106 meV per formula unit on average), the differences from the RPA are 5% for r²SCAN+rVV10, 7% for r²SCAN, 5% for PBEsol, 9% for LDA and 12% for HSE06.", "The free path is searched twice, the second time harder, and the lower sound one is kept. ", "Our DFT code warns that the Berry phases' mesh is coarse, but 2×2×4 k-points changed 15 polarisations by 0.3% at most.", "Another quasi-random arrangement of the dopants changed 48 uniform barriers by 11% on average, and 37 meV per formula unit at most."], "doubts": ["Some of these results are doubtful; see the notes after them."], "starting_state": {"r²SCAN+rVV10": {"a_b_c_A": [5.215, 5.076, 5.082], "volume_per_cation_site_A3": 33.63, "by_element": {"Hf": {"coordination": 6.6, "bond_A": 2.134, "bader_charge_e": 2.69}, "Zr": {"coordination": 6.4, "bond_A": 2.141, "bader_charge_e": 2.63}, "O": {"coordination": 3.4, "bond_A": 2.137, "bader_charge_e": -1.36}, "N": {"coordination": 3.8, "bond_A": 2.146, "bader_charge_e": -1.74}}, "mean_anion_shifts_from_fluorite_A": {"tetragonal_along_a": 0.287, "polar_along_c": 0.216, "antipolar_along_c": 0.21}}, "gap_eV": {"r²SCAN+rVV10": 3.49, "HSE06": 4.43}}, "uniform_reversal": {"by the tetragonal structure": {"motion": "The threefold oxygens go back through their fluorite sites, and the same layers end polar.", "no_band_to_a_reversed_state": "In r²SCAN+rVV10 the reversed state relaxed to a structure nearer to the tetragonal phase. It ended 0.29 Å rms from the pure tetragonal phase, with 1 atom over 0.7 Å from its sites, and 16% of the way to the antipolar phase.", "r²SCAN+rVV10": {"tetragonal_minimum": "a distorted one, in which only 55% of the Hf and Zr that could have eight bonds keep them", "anions'_mean_travel_against_the_cations_A": 0.212, "effective_charge_of_an_anion_over_that_travel_e": -1.97, "images": {"charge_switched_uC_per_cm2": [0.0, 4.7, 10.0, 16.4, 23.6, 31.2, 37.8], "energy_meV_per_formula_unit": [0.0, 5.6, 16.3, 21.6, 15.6, 1.2, -6.8], "largest_force_left_eV_per_A": 0.04}}, "top": {"r²SCAN+rVV10": {"a_b_c_A": [5.182, 5.089, 5.08], "volume_per_cation_site_A3": 33.49, "by_element": {"Hf": {"coordination": 6.5, "bond_A": 2.136, "bader_charge_e": 2.7}, "Zr": {"coordination": 6.3, "bond_A": 2.142, "bader_charge_e": 2.64}, "O": {"coordination": 3.3, "bond_A": 2.139, "bader_charge_e": -1.36}, "N": {"coordination": 3.8, "bond_A": 2.143, "bader_charge_e": -1.74}}, "mean_anion_shifts_from_fluorite_A": {"tetragonal_along_a": 0.236, "polar_along_c": 0.115, "antipolar_along_c": 0.107}}, "gap_eV": {"r²SCAN+rVV10": 3.73, "HSE06": 4.71}}}, "with the layers changing roles": {"motion": "The spacer layers turn polar as the polar ones turn into spacers. Halfway is the Pbcn structure, or the tetragonal one where the antipolar shift vanishes.", "no_band_to_a_reversed_state": "In r²SCAN+rVV10 the reversed state relaxed to a structure nearer to the tetragonal phase. It ended 0.29 Å rms from the pure tetragonal phase, with 1 atom over 0.7 Å from its sites, and 16% of the way to the antipolar phase."}, "across the cation planes": {"motion": "The threefold oxygens go on through a plane of cations, by the Pbcm structure. That moves charge the opposite way to the other two routes.", "no_band_to_a_reversed_state": "In r²SCAN+rVV10 the reversed state distorted past our own limits for counting it as that phase, or changed its variant. It ended 0.32 Å rms from the pure polar phase, with 6 atoms over 0.7 Å from its sites, and 41% of the way to the tetragonal phase."}}, "notes_on_the_results": {"doubts": ["Of two searches for the stress-free polar phase, before any neutral vacancy was added, the less distorted cell was kept, which lay 23% of the way to another phase or variant. The other, at 37%, was 21 meV per formula unit lower in r²SCAN+rVV10."]}, "run_times": ["tighter r²SCAN+rVV10 relaxations of the phases in our DFT code, 4 runs (93 atoms): 59 to 81 s each on 8 vCPUs (AMD EPYC, Intel Xeon).", "one route's r²SCAN+rVV10 relaxations and elastic bands in our DFT code, with starts and steps from PET-MAD, 3 runs (93 atoms): 350 to 1,215 s each on 8 vCPUs (AMD EPYC).", "r²SCAN+rVV10 single points in our DFT code, with a search for lower electronic states and Bader charges (93 atoms): 765 s on 16 vCPUs (AMD EPYC).", "the phases, bands and saddle relaxed again in r²SCAN, in our DFT code, with steps from PET-MAD (93 atoms): 285 s on 8 vCPUs (AMD EPYC).", "tighter r²SCAN relaxations of the phases in our DFT code (93 atoms): 200 s on 8 vCPUs (AMD EPYC).", "r²SCAN single points in our DFT code, with a search for lower electronic states (93 atoms): 136 s on 16 vCPUs (AMD EPYC).", "the phases, bands and saddle relaxed again in PBEsol, in our DFT code, with steps from PET-MAD (93 atoms): 285 s on 8 vCPUs (AMD EPYC).", "tighter PBEsol relaxations of the phases in our DFT code (93 atoms): 390 s on 8 vCPUs (AMD EPYC).", "PBEsol single points in our DFT code, with a search for lower electronic states (93 atoms): 72 s on 16 vCPUs (AMD EPYC).", "the phases, bands and saddle relaxed again in LDA, in our DFT code, with steps from PET-MAD (93 atoms): 215 s on 8 vCPUs (AMD EPYC).", "tighter LDA relaxations of the phases in our DFT code (93 atoms): 196 s on 8 vCPUs (AMD EPYC).", "LDA single points in our DFT code, with a search for lower electronic states (93 atoms): 35 s on 16 vCPUs (AMD EPYC).", "HSE06 single points in our DFT code, with a search for lower electronic states (93 atoms): 41 s on one H200.", "r²SCAN+rVV10 single points in our DFT code, with a search for lower electronic states and Berry phases (93 atoms): 312 s on 16 vCPUs (AMD EPYC)."]}